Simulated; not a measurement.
{"formula": "LaGaO3", "space_group": "Pnma", "property": "relaxed structure and ground state", "method": {"name": "r²SCAN", "program": "dft", "in_general": "The crystal is relaxed with density functional theory in a plane-wave PAW code, using r²SCAN, a meta-GGA functional, with spin. DFT starts from a learned potential's guess (PET-MAD or PET-OMat) where that lies near the starting structure, and from the starting structure too where the guess goes far. A few collinear magnetic orders are tried wherever a moment survives, and the relaxation keeps the starting symmetry unless such an order lowers it. All this is at 0 K, for perfectly ordered crystals, without zero-point energy, spin–orbit coupling, a Hubbard U or long-range dispersion forces."}, "values": {"volume_Å3_per_atom": 11.82, "density_g_per_cm3": 7.21, "formation_energy_eV_per_atom": -2.966, "cohesive_energy_eV_per_atom": 6.02, "band_gap_eV": 4.39, "least_direct_gap_eV": 4.51, "magnetic_order": "none"}, "structure": {"cell": {"a": 5.501, "b": 7.782, "c": 5.522}, "sites": [["La", "4c", 0.0203, 0.25, 0.4947], ["Ga", "4a", 0, 0, 0], ["O", "4c", -0.0086, 0.25, 0.9307], ["O", "8d", 0.2261, 0.5371, 0.7267]], "relaxed_in": "r²SCAN", "starting_structure": "a measured one from the Crystallography Open Database", "before_relaxation": {"space_group": "Pnma", "cell": {"a": 5.49, "b": 7.771, "c": 5.523}, "sites": [["La", "4c", 0.0175, 0.25, 0.4964], ["Ga", "4a", 0, 0, 0], ["O", "4c", 0.005, 0.25, 0.9335], ["O", "8d", 0.219, 0.5371, 0.72]]}}, "measured": ["Measured at an unlisted temperature: a = 5.490 Å, b = 7.771 Å and c = 5.523 Å (Vasylechko et al., Materials Research Bulletin 35, 333, 2000; COD 1526869). The relaxed volume is 0.3% larger. In the measured cell, the relaxed fractional coordinates put every atom within 0.08 Å of its measured place."], "notes_on_the_results": {"notes": ["Relaxed LaGaO₃: space group Pnma, 20 atoms in the primitive cell, 11.82 Å³ per atom, 7.21 g/cm³", "Neighbours: La has 9 O at 2.41 to 2.94 Å [3 more O at 3.12 to 3.16 Å]. Ga has 6 O at 1.98 Å [GaO₆ octahedron]. O1 has 2 Ga at 1.98 Å (158° apart) and 3 La (1 at 2.41, 1 at 2.62 and 1 at 2.94 Å). O2 has 2 Ga at 1.98 Å (160° apart) and 3 La (1 at 2.47, 1 at 2.62 and 1 at 2.81 Å). The shortest La–Ga distance is 3.28 Å, La–La 3.86 Å and Ga–Ga 3.89 Å.", "Formation energy: −2.966 eV per atom, from double hcp La (space group P6_3/mmc), α-Ga (space group Cmce) and O₂ molecules.", "Magnetism: no moments survive from a start with parallel spins.", "Band gap (r²SCAN): 4.39 eV, indirect, from the zone-boundary point k = (0.5, 0, 0.5) to Γ. The least direct gap is 4.51 eV, at Γ. Here k is in the reciprocal axes of the conventional cell."]}, "run_times": {"this_calculation": ["r²SCAN single point, 2 runs (20 atoms): 15 s (150 k-points) and 24 s (36 k-points, spin-polarised) on 4 vCPUs (AMD EPYC).", "r²SCAN relaxation (20 atoms, 36 k-points, 7 steps): 47 s on 4 vCPUs (AMD EPYC).", "r²SCAN single point with band energies (20 atoms, 36 k-points, bands at 71 k-points): 6 s on 16 vCPUs (AMD EPYC).", "r²SCAN single point with band energies (20 atoms, 36 k-points, bands at 19 k-points): 9 s on 4 vCPUs (AMD EPYC).", "Together these used 7.9 vCPU-minutes."]}}